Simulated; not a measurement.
{"formula": "CeIn2GaI6", "space_group": "R3", "property": "refractive index and optical absorption", "method": {"name": "r²SCAN+U by independent particles, moved to HSE06's gap, without excitons, local fields, phonons or spin–orbit coupling", "program": "dft", "known_error": "We have no test on magnets, and in our tests on 54 other crystals with direct gaps over 1.2 eV, it missed the refractive index measured below the gap by 3% on average."}, "notes": ["In a magnet one shift for all transitions is crude, and those within an ion's own shell, which colour many such crystals, are missing. If p, d or f levels of I form a band edge, spin–orbit coupling mixes them, which can brighten a weak or forbidden transition, though not one that parity forbids. r²SCAN+U misplaces the f levels of Ce, so the transitions from or to them are unreliable.", "Spin–orbit coupling, which is left out, splits a partly filled f shell, and may change the gap and this spectrum markedly.", "The onsets share the error of HSE06's gap. We have no test on such magnets, and in our tests on 44 magnetic insulators of 3d metals HSE06 missed the measured gap by 0.7 eV on average.", "Coordinates of k are in the reciprocal axes of the conventional cell.", "The remaining notes are on the crystal's structure and ground state.", "In our tests on UO₂, CeO₂ and CeF₃, the gap in r²SCAN+U was about 1 to 3 eV too narrow (against the measured gaps in Chen and Kaltsoyannis, J. Phys. Chem. C 126, 11426, 2022; Lukens et al., Chemical Science, 2023; and Itoh et al., Journal of Luminescence, 2009).", "r²SCAN+U can choose the wrong magnetic order, or give one to a crystal that really has none."], "caution": "The crystal's structure or ground state is in some doubt; see the notes after the results.", "structure": {"cell": {"a": 8.554, "c": 21.732}, "sites": [["Ce", "3a", 0, 0, 0], ["In", "3a", 0, 0, 0.2016], ["In", "3a", 0, 0, 0.6943], ["Ga", "3a", 0, 0, 0.4949], ["I", "9b", 0.0036, 0.3945, 0.2564], ["I", "9b", 0.0272, 0.6336, 0.7571]], "relaxed_in": "r²SCAN+U (U = 1 eV on Ce)", "starting_structure": "a calculated one from the Alexandria database"}, "values": {"refractive_index_at_long_wavelengths": 2.09, "electronic_permittivity": 4.37, "refractive_index_at_589_nm": 2.18, "refractive_index_at_589_nm_by_polarisation": {"across c": 2.2, "along c": 2.16}, "birefringence_at_long_wavelengths": 0.034, "birefringence_at_589_nm": 0.041, "abbe_number": 16, "onset_of_direct_absorption_at_1_per_μm_eV": 3.43, "onset_above_band_gap_eV": 0.43, "onset_of_direct_absorption_at_10_per_μm_eV": 4.38, "direct_absorption_at_589_nm_per_μm": 0, "efficiency_of_an_ideal_solar_cell_0.5_μm_thick_by_direct_absorption_percent": 1.5}, "ground_state": {"method": "r²SCAN+U", "program": "dft", "energy_above_hull_meV_per_atom": 64, "magnetic_order": "ferromagnetic", "kind_of_order_is_decided_in_this_method": false}, "notes_on_the_results": {"notes": ["Every transition is moved up by 1.39 eV, which makes the least direct gap 3.17 eV, as in HSE06. The band gap in HSE06 is 3.00 eV, and without a phonon or the flip of a spin nothing is absorbed between the two.", "The transition across r²SCAN+U's least direct gap, at the zone-boundary point k = (0, 0, 1.5), is weak: its Kane energy 2|p|²/m is 0.02 eV, as a mean over polarisations. That is summed over the 3 transitions within about 0.03 eV of the lowest. The first transition at that point whose mean Kane energy is 1 eV or more lies 1.11 eV higher.", "The polarisations' onsets lie close together: their spread, from where one reaches 1 per μm to where all do, is 0.03 eV.", "Up to 10 eV, the mean ε₂, smoothed by 0.1 eV, has peaks of 0.27 at 3.8 eV and 9.8 at 6.1 eV.", "Sunlight (AM1.5G) offers 1.8 mA/cm² above the band gap of 3.00 eV, of which a film 500 nm thick on a mirror, with no reflection at its front, absorbs 0.6 by direct transitions. With only the radiative loss of a perfect absorber with that gap, a film's efficiency would be 1.5%.", "The remaining notes are on the crystal's structure and ground state.", "The magnetic order is undecided, since the lowest states are too close to rank with confidence. The spins lie 8.6 Å or more apart and hardly couple, so they would be paramagnetic at all but the lowest temperatures."]}, "run_times": {"this_property": ["HSE06 single point with band energies (10 atoms, 16 k-points, bands at 2 k-points, spin-polarised): 3.2 min on 16 vCPUs (Intel Xeon).", "r²SCAN+U single point with independent-particle optics, 2 runs (10 atoms, 128 k-points, spin-polarised): 2.7 min (1 k-point for the optics, 36 empty bands) and 13 min (88 empty bands, k·p interpolation between the k-points) on 16 vCPUs (Intel Xeon).", "Together these used 5.0 vCPU-hours."]}}